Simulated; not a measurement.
{"formula": "SrLaIr4Ge4", "space_group": "P4/mmm", "property": "Mössbauer parameters", "of": {"nucleus": "193Ir"}, "method": {"name": "r²SCAN", "program": "dft", "known_error": "These runs use's own PAW data, which differ from the ground state's."}, "notes": ["Spin–orbit coupling is left out, which can move the gradients at and beside Ir. In our tests it moved some heavy elements' by next to nothing, and Bi's in Bi₂Se₃ by over half."], "structure": {"cell": {"a": 4.201, "c": 10.664}, "sites": [["Sr", "1a", 0, 0, 0], ["La", "1d", 0.5, 0.5, 0.5], ["Ir", "4i", 0, 0.5, 0.2533], ["Ge", "2g", 0, 0, 0.3728], ["Ge", "2h", 0.5, 0.5, 0.1296]], "relaxed_in": "r²SCAN", "starting_structure": "a guess, made by putting other elements into another crystal's structure, and relaxing or resizing it with learned potentials"}, "values": {"sites": {"Ir": {"isomer_shift_mm_per_s": -0.68, "quadrupole_splitting_mm_per_s": -0.3, "Vzz_1e21_V_per_m2": -1.87, "asymmetry": 0.54, "Vzz_axis": "along c"}}}, "ground_state": {"method": "r²SCAN", "program": "dft", "energy_above_hull_meV_per_atom": 14, "magnetic_order": "none"}, "notes_on_the_results": {"notes": ["The parameters are for atoms at rest. Velocities are for the γ ray of 73 keV. The splitting has the sign of eQVzz, for the ground level's tabulated quadrupole moment Q of +751 mb (Stone, IAEA, INDC(NDS)-0833, 2021).", "At Ir, a coarser mesh of k-points changes the quadrupole splitting by 0.03 mm/s.", "By Löwdin's projections in the DFT code, Ir's d orbitals hold 8.08 electrons, and dxy + dx²−y² − (dxz + dyz)/2 − dz² is −0.17, with z along the axis of Vzz. These counts move charge from anions to cations, so they compare only between sites with like neighbours, and to about 0.03 electron. A positive imbalance makes Vzz more positive, but uneven p orbitals, which aren't counted, often outweigh it.", "The isomer shift is against Ir metal, from the density at the nucleus by a straight line that is fitted to the measured shifts of 7 sites. So few sites make the known error itself unsure, and five of them are complex ions, which we calculated in salts of our own choice."]}, "run_times": {"this_property": ["r²SCAN single point with electric field gradients (10 atoms, 2,250 k-points): 1.7 min on 4 vCPUs (Intel Xeon).", "r²SCAN single point with electric field gradients on a coarser k-mesh as a check (10 atoms, 968 k-points): 54 s on 4 vCPUs (Intel Xeon).", "r²SCAN single point (10 atoms, 486 k-points): 34 s on 4 vCPUs (AMD EPYC).", "Together these used 13 vCPU-minutes."]}}